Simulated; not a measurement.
{"formula": "TlNbO3", "space_group": "R-3", "property": "band gap", "method": {"name": "HSE06, without phonons or spin–orbit coupling, but for the values that name the coupling", "program": "dft", "known_error": "In our tests on 25 oxides of early transition metals to which it gave 2 to 4 eV, HSE06 missed the measured gap, mostly an edge of absorption, by 0.4 eV on average, and was usually too wide."}, "notes": ["HSE06's band edges were sought on its k-mesh, at points where the ground state's bands lie at or near their edges, and where its own levels pointed to a narrower gap. So a place that symmetry doesn't fix is usually taken from those bands, and is only rough.", "The change that spin–orbit coupling makes to the gap is from HSE06 made self-consistent with it.", "Coordinates of k are in the reciprocal axes of the conventional cell."], "structure": {"cell": {"a": 5.378, "c": 19.835}, "sites": [["Tl", "6c", 0, 0, 0.1294], ["Nb", "6c", 0, 0, 0.3428], ["O", "18f", 0.0044, 0.3987, 0.9435]], "relaxed_in": "r²SCAN+rVV10", "starting_structure": "a calculated one from the Alexandria database"}, "values": {"band_gap_eV": 3.1, "gap_type": "indirect", "valence_top_at": "Γ", "conduction_bottom_at": "near k = (0.63, −0.32, 0.72)", "least_direct_gap_eV": 3.77, "least_direct_gap_at": "Γ", "band_gap_with_spin_orbit_eV": 2.96, "least_direct_gap_with_spin_orbit_eV": 3.5}, "ground_state": {"method": "r²SCAN+rVV10", "program": "dft", "energy_above_hull_meV_per_atom": 18, "band_gap_eV": 2.56, "band_gap_with_spin_orbit_eV": 2.44, "magnetic_order": "none"}, "notes_on_the_results": {"notes": ["The remaining notes are on the crystal's structure and ground state.", "The crystal lies 18 meV per atom above another structure of this formula, one from the Materials Project in space group P1."]}, "run_times": {"this_property": ["HSE06 single point with band energies, 2 runs (10 atoms): 7 s (25 k-points, bands at 1 k-point) and 18 s (81 k-points, bands at 4 k-points) on 16 vCPUs (AMD EPYC).", "HSE06+SOC single point with band energies (10 atoms, 25 k-points, bands at 1 k-point): 32 s on 16 vCPUs (AMD EPYC).", "Together these used 15 vCPU-minutes."]}}